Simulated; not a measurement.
{"formula": "V4SiSe4S4", "space_group": "F-43m", "property": "piezoelectric response", "method": {"name": "r²SCAN+U (U = 1 eV on V), from the Berry phases and stresses of strained cells, the Born charges and the vibrations at Γ, at 0 K, with those charges from Berry phases, and with the electronic permittivity in PBEsol+U (U = 2.4 eV on V), in its magnetic order", "program": "dft", "known_error": "In our tests of r²SCAN on three crystals like wurtzite, d₃₃ was 2 to 20% from the measured one, and a soft crystal's coefficients, or those whose electrons' and atoms' parts largely cancel, can be much further off; none of those tests was on a magnet or was in r²SCAN+U."}, "notes": ["The coefficients are the independent ones of one domain, in Voigt's notation, with x along a and y in the plane of a and b. e is for a held strain, and d for a free crystal. Both change sign in the inverted crystal.", "The remaining notes are on the crystal's structure and ground state.", "r²SCAN can choose the wrong magnetic order, or give one to a crystal that really has none."], "caution": "Some of these results are doubtful; see the notes after them.", "values": {"largest_longitudinal_e_C_per_m2": 0.15, "largest_longitudinal_d_pC_per_N": 1.9, "largest_shear_d_pC_per_N": 3.8, "size_of_hydrostatic_d_pC_per_N": 0.3, "largest_longitudinal_g_mV_m_per_N": 16.1, "largest_thickness_coupling_k2_percent": 0.2, "largest_shear_thickness_coupling_k2_percent": 0.4, "largest_clamped_film_e31f_C_per_m2": 0.16, "largest_harvesting_figure_GPa": 0.22, "e_C_per_m2": {"e14": 0.1, "e16": 0.04, "e21": 0.1, "e22": 0.01, "e23": -0.05, "e25": 0.12, "e34": -0.07, "e36": 0.12}, "d_pC_per_N": {"d14": 2.5, "d16": 1.0, "d21": 1.5, "d22": -0.2, "d23": -0.9, "d25": 2.9, "d34": -1.7, "d36": 2.7}, "elastic_constants_GPa": {"C11": 90.2, "C12": 38.2, "C13": 30.5, "C22": 92.3, "C23": 32.2, "C33": 93.3, "C44": 40.5, "C55": 40.0, "C66": 45.1, "C15": -0.8, "C25": 0.3, "C35": -1.1, "C46": 0.1}}, "structure": {"cell": {"a": 10.074}, "sites": [["V", "16e", 0.3971, 0.3971, 0.3971], ["Si", "4a", 0, 0, 0], ["Se", "16e", 0.1323, 0.1323, 0.1323], ["S", "16e", 0.6234, 0.6234, 0.6234]], "relaxed_in": "r²SCAN", "starting_structure": "a calculated one, made by putting other elements into a structure from the Materials Project or the Crystallography Open Database and relaxing it with the learned potential PET-OMat"}, "ground_state": {"method": "r²SCAN", "program": "dft", "energy_above_hull_meV_per_atom": 25, "magnetic_order": "antiferromagnetic", "kind_of_order_is_decided_in_this_method": false}, "notes_on_the_results": {"notes": ["In r²SCAN the gap is under 0.3 eV, so the crystal was relaxed again in r²SCAN+U, with a U of 1 eV on V. These results are for that crystal, and the structure that is given is the one from which it began. The new cell is 3.1% larger, with the space group C2, and its gap on the k-mesh is 0.77 eV. Any axes, sites and symmetries in these results are that group's.", "Perturbation theory here doesn't take r²SCAN with spin, so the electronic permittivity, on which k² and g rest in part, is PBEsol+U's. HSE06 gave no electronic permittivity. The response to a field didn't converge with the k-points of our usual mesh, and no finer one was run. So PBEsol stood in for HSE06, with a U of 2.4 eV on V. In our tests PBEsol+U's value was 8 to 34% above HSE06's in seven magnets, and 81% in one with a narrow gap, so it doesn't compare well with another crystal's in HSE06.", "The longitudinal e is largest in size along (x, y, z) = (0.70, 0.58, 0.41), at +0.15 C/m². Of that, +0.21 comes from the electrons with the atoms held, and −0.06 from the atoms' shifts, to which the vibration at 375 cm⁻¹ (42% S, 39% Si and 11% V, by kinetic energy) gives −0.13.", "A plate's most nearly longitudinal thickness vibration has a coupling k² of up to 0.2%, with the plate's normal along (x, y, z) = (0.72, 0.56, 0.42). Along it, the static permittivity with the cell held is 12.4, and the stiffness against stretching is 108 GPa. A shear thickness vibration's k² is up to 0.4%, with the normal along (x, y, z) = (0.20, 0.69, 0.69). Its motion is along (x, y, z) = (0.96, −0.05, −0.28), with an e of 0.14 C/m² in size and a stiffness at zero field of 40.8 GPa. The static permittivity along that normal is 13.1.", "In a film that its substrate holds in the plane, the transverse coefficient e₃₁,f, which is the charge on its faces for a stretch in the plane, is up to 0.16 C/m² in size, with the film's normal along b. With that normal, e₃₁,f is +0.16 C/m² for a stretch along (x, y, z) = (0.88, 0.00, 0.48), against −0.12 for one across that. Of the +0.16, +0.21 comes from the electrons with the atoms held, and −0.05 from the atoms' shifts, to which the vibration at 375 cm⁻¹ (42% S, 39% Si and 11% V, by kinetic energy) gives −0.14. The harvesting figure e₃₁,f²/ε is up to 0.22 GPa, with the normal along b, where the film's relative permittivity is 13.0.", "In size, the largest longitudinal d is 1.9 pC/N, along (x, y, z) = (−0.39, 0.59, 0.71). The largest voltage coefficient g of a plate with electrodes on its faces, which is d over the free crystal's permittivity, both along its normal, is 16.1 mV m/N, along (x, y, z) = (0.73, 0.55, 0.40). The largest shear coefficient of any cut is 3.8 pC/N in size, with the field along b, and the shear in the plane normal to the field. The hydrostatic coefficient, which is the polarisation that an equal pressure on all sides gives, is 0.3 pC/N in size. For a field along the polar axis, in whichever sense gives the larger result, the least of the three principal strain coefficients is −1.6 pC/N.", "In r²SCAN+U the crystal relaxed again into space group F222. So the given structure's own values may differ.", "For comparison, the crystal was relaxed again and calculated wholly in PBEsol, with a U of 2.4 eV on V. Against the new cell's, its volume there is 4.0% smaller. Its gap on the k-mesh is then 0.62 eV. That gives a largest longitudinal e of 0.13 C/m² and d of 1.9 pC/N. That relaxation, and any run in PBEsol with phonons or Berry phases, count in this record's times, but not in its values.", "The remaining notes are on the crystal's structure and ground state.", "The magnetic order is undecided, since the states that were compared may fill their orbitals differently.", "In its magnetic order, a distortion strains the crystal by up to 0.9% and shifts atoms by up to 0.02 Å, which is averaged out in the structure that is given.", "Calculated moments can open a gap as narrow as this crystal's in one that is really a metal, as r²SCAN's do in TaSe₂, though a real gap may also be wider."]}, "run_times": {"this_property": ["r²SCAN+U single point, 3 runs (26 atoms, 36 k-points, spin-polarised): 36 to 55 s each on 4 vCPUs (Intel Xeon), summing to 2.4 min.", "r²SCAN+U single point, 4 runs (26 atoms, spin-polarised): from 11 s (24 k-points) to 40 s (128 k-points) on 16 vCPUs (AMD EPYC), summing to 85 s.", "r²SCAN+U search for the lowest filling of the orbitals, 2 runs (26 atoms, 4 k-points, spin-polarised, light settings): 2.7 to 8.9 min each on 4 vCPUs (Intel Xeon).", "r²SCAN+U relaxation, 4 runs (26 atoms, spin-polarised): from 38 s (72 k-points, 2 steps) to 98 s (32 k-points, 6 steps) on 16 vCPUs, summing to 4.0 min.", "r²SCAN+U single point with band energies, 2 runs (26 atoms, 72 k-points, spin-polarised): 82 s (bands at 33 k-points) and 2.7 min (bands at 88 k-points) on 16 vCPUs (Intel Xeon).", "r²SCAN+U finite-difference Γ-point phonons with their ground state (26 atoms, 45 k-points, spin-polarised): 42 min on 16 vCPUs (Intel Xeon).", "r²SCAN+U single point with Berry-phase polarisation, 49 runs (26 atoms, spin-polarised): from 1.9 min to 6.5 min (both of those: 144 k-points) on 16 vCPUs, summing to 3.2 h.", "HSE06 single point (26 atoms, 18 k-points, spin-polarised): 23 min on 16 vCPUs (AMD EPYC).", "HSE06 DFPT permittivity and Born charges with their ground state (26 atoms, 18 k-points, spin-polarised): 3.8 h on 32 vCPUs (Intel Xeon).", "PBEsol+U single point, 2 runs (26 atoms, 24 k-points, spin-polarised): 39 to 54 s each on 4 vCPUs (Intel Xeon).", "PBEsol+U single point, 2 runs (26 atoms, spin-polarised): 36 s (72 k-points) and 37 s (128 k-points) on 16 vCPUs.", "PBEsol+U search for the lowest filling of the orbitals (26 atoms, 4 k-points, spin-polarised, light settings): 1.8 min on 4 vCPUs (Intel Xeon).", "PBEsol+U single point with band energies, 4 runs (26 atoms, 72 k-points, spin-polarised): from 26 s (bands at 21 k-points) to 2.3 min (bands at 88 k-points) on 16 vCPUs, summing to 6.3 min.", "PBEsol+U DFPT permittivity and Born charges with their ground state (26 atoms, 72 k-points, further k-points of its own for the field's response, spin-polarised): 5.7 min on 16 vCPUs (Intel Xeon).", "PBEsol+U relaxation, 2 runs (26 atoms, spin-polarised): 19 s (72 k-points, 2 steps) and 83 s (32 k-points, 10 steps) on 16 vCPUs.", "PBEsol+U DFPT Γ-point phonons, permittivity and Born charges with their ground state (26 atoms, 72 k-points, further k-points of its own for the field's response, spin-polarised): 16 min on 16 vCPUs (Intel Xeon).", "PBEsol+U single point with Berry-phase polarisation, 9 runs (26 atoms, 245 k-points, spin-polarised): 1.7 to 4.0 min each on 16 vCPUs (Intel Xeon), summing to 25 min.", "Together these used 210 vCPU-hours."]}}